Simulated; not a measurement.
{"formula": "Ca2Cu2HfS5", "space_group": "C2/m", "property": "effective masses", "method": {"name": "r²SCAN without spin–orbit coupling or phonons, as the bare bands' conductivity masses, averaged over each edge's carriers at 300 K", "program": "The DFT code and BoltzTraP2 26.3.1"}, "notes": ["A carrier's mass is the harmonic mean over directions.", "The distance to the next band is the least at one k-point, among the states within 0.1 eV of the edge.", "Coordinates of k are in the reciprocal axes of the conventional cell.", "The remaining notes are on the crystal's structure and ground state.", "r²SCAN puts Cu's and Ag's filled d levels too high, so such a compound's gap is typically 0.6 to 1.1 eV too narrow, and can close."], "caution": "Some of these results are doubtful; see the notes after them.", "values": {"electron_mass_mₑ": 0.49, "electron_masses_by_direction_mₑ": {"along b": 0.27, "at 8° from [10−1]": 0.46, "at 11° from [101]": 3.1}, "electron_density_of_states_mass_mₑ": 0.67, "effective_density_of_conduction_states_at_300_K_per_cm3": 1.4e+19, "conduction_bottom_at": "zone-boundary point k = (1, 0, 0)", "distance_to_the_next_conduction_band_eV": 1.66, "hole_mass_mₑ": 0.91, "hole_masses_by_direction_mₑ": {"along b": 0.45, "along c": 1.4, "normal to the bc plane": 3.0}, "hole_density_of_states_mass_mₑ": 1.1, "effective_density_of_valence_states_at_300_K_per_cm3": 3e+19, "valence_top_at": "Γ", "distance_to_the_next_valence_band_eV": 0.1}, "structure": {"cell": {"a": 12.538, "b": 3.761, "c": 9.156, "beta": 116.61}, "sites": [["Ca", "4i", 0.1669, 0, 0.7069], ["Cu", "4i", 0.4364, 0, 0.7011], ["Hf", "2a", 0, 0, 0], ["S", "2d", 0, 0.5, 0.5], ["S", "4i", 0.1654, 0, 0.2931], ["S", "4i", 0.3837, 0, 0.0624]], "relaxed_in": "r²SCAN", "starting_structure": "a calculated one, made by putting other elements into a structure from the Materials Project or the Crystallography Open Database and relaxing it with the learned potential PET-OMat"}, "ground_state": {"method": "r²SCAN", "program": "dft", "energy_above_hull_meV_per_atom": 18, "magnetic_order": "none"}, "notes_on_the_results": {"notes": ["The gap of these bands, 0.38 eV, is well under HSE06's with spin–orbit coupling, 1.03, so a light band's mass is probably too light."], "on_the_method": {"known_error": "These bands' gap is far from HSE06's, which our tests don't cover, and a light band's mass can then be off by a factor of two or more."}}, "run_times": {"this_property": ["r²SCAN single point with band energies, 5 runs (10 atoms, 120 k-points): from 8 s (bands at 85 k-points) to 17 s (bands at 287 k-points) on 16 vCPUs (AMD EPYC), summing to 67 s.", "BoltzTraP2, band interpolation and Boltzmann transport (10 atoms, 4 bands, 593 irreducible k-points): 6 s on 4 vCPUs (AMD EPYC).", "Together these used 18 vCPU-minutes."]}}